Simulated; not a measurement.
{"formula": "ZrPd3Au2", "space_group": "Cmmm", "property": "optical response and colour of a metal", "method": {"name": "r²SCAN", "program": "dft", "known_error": "In our tests on 21 metals, its reflectance near 633 nm missed the measured one by 4 percentage points in the median, but by 19 to 28 in copper, TiN and AuAl₂, and in an earlier test by 38 in VN."}, "notes": ["The spectrum is that of independent particles, without local fields or spin–orbit coupling. The free electrons' damping isn't calculated, but taken as 0.1 eV. The transitions between bands are smeared by 0.1 eV, and their lifetimes, which would smooth peaks and dips, are left out.", "A reflectance is a flat surface's at normal incidence, and the colour is that of its mirror reflection in daylight. They and ε are means over polarisations. The film is free-standing and has that mean ε, and the sunlight is AM1.5G. The sphere is far smaller than the wavelength, and a value for a range is a mean over photon energy. The dip is the lowest clear local minimum from 390 to 750 nm, and its place is only rough.", "r²SCAN puts the filled d bands of Au too high, so any transitions from them begin too low, in a true metal by some tenths of an eV.", "The lowest plasmon is taken as the first energy at which ε₁ rises through zero with an ε₂ under 2, or under 5 if that zero is sharp. The strongest peak of energy loss can lie far higher. Over 8 eV ε₁ often grazes zero, so the plasmon can be many eV wide, and another zero could have counted. Its energy hasn't been tested against measurement."], "structure": {"cell": {"a": 4.078, "b": 12.4, "c": 3.926}, "sites": [["Zr", "2a", 0, 0, 0], ["Pd", "2c", 0.5, 0, 0.5], ["Pd", "4j", 0, 0.1633, 0.5], ["Au", "4i", 0, 0.3359, 0]], "relaxed_in": "r²SCAN", "starting_structure": "a guess, made by putting other elements into another crystal's structure, and relaxing or resizing it with learned potentials"}, "values": {"unscreened_plasma_energy_of_free_electrons_eV": 4.27, "least_unscreened_plasma_energy_over_polarisations_eV": 2.93, "polarisation_of_plasmon_and_onset": "along c", "lowest_plasmon_eV": 20.79, "interband_onset_eV": null, "reflectance_percent": {"450 nm": 54, "550 nm": 53, "633 nm": 54, "650 nm": 54}, "permittivity_at_633_nm": {"ε1": 5.0, "ε2": 23}, "dip_in_reflectance": {"wavelength_nm": 480, "reflectance_percent": 52}, "interband_ε2": {"0.5 eV": 17, "0.75 eV": 20, "1 eV": 27, "1.25 eV": 28, "1.5 eV": 30, "2 eV": 22, "3 eV": 21, "5 eV": 6.8}, "colour_CIELAB": {"L*": 78, "a*": 0, "b*": -1, "C*": 1}, "sunlight_absorbed_by_an_opaque_piece_percent": 44, "daylight_through_a_10_nm_film_percent": 19, "width_of_hyperbolic_range_eV": 0.0, "absorption_of_a_small_sphere_in_water_um2_per_um3": {"400 to 700 nm": 11, "700 to 1350 nm": 4.1}, "mean_interband_ε2_from_800_to_2500_nm": 25}, "ground_state": {"method": "r²SCAN", "program": "dft", "energy_above_hull_meV_per_atom": 0, "magnetic_order": "none"}, "notes_on_the_results": {"notes": ["The free electrons' plasma energy is 4.27 eV (4.5 along a, 2.9 along b and 5.1 along c). The plasmon is given for light polarised along c, where the crystal conducts best. That polarisation's ε₁ first rises through zero at 0.93 eV, but with an ε₂ of 20 that is too damped to count as a plasmon. The lowest zero that is sharp, or has little loss, is the plasmon at 20.79 eV.", "Up to 8 eV, the mean ε₂ of the transitions between bands has a local peak of 29 at 1.5 eV. For light polarised along c, the ε₂ of the transitions between bands is already over 1 at 0.3 eV, the lowest energy that is looked at, so no onset is given. A clear window, in which it stays under 1 just above the plasmon, is looked for only where the plasmon lies under 5 eV.", "At 633 nm, by axis, ε is −2.6 + 20i along a, 9.3 + 28i along b and 8.4 + 21i along c. Depending on the polarisation, it reflects 56% along a, 55% along b and 50% along c, a contrast of 6 points.", "The absorption of a small sphere of it in water has no strong, clear peak between 0.5 and 5 eV, but rises to 72 μm² per μm³ by 5 eV. The sphere's plasmon needs ε₁ near −3.5 and a small ε₂.", "From 1.44 eV to 2.11 eV, ε₁ is negative for one polarisation and positive for another, and that is the widest of several such stretches. But to count as hyperbolic it has to be larger in size than ε₂ in both, and no such range is 0.05 eV wide. Within that stretch it comes nearest at 1.72 eV, where ε is −4.6 + 26i along a, 15 + 33i along b and 6.5 + 20i along c."]}, "run_times": {"this_property": ["r²SCAN single point with independent-particle optics (6 atoms, 576 k-points, 51 empty bands): 51 min on 4 vCPUs (AMD EPYC)."]}}